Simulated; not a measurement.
{"conductor": "NiAl (CsCl type)", "grain_boundary": "asymmetric 35.4° boundary (1 -4 1)/(-11 -4 5) (Σ27)", "guest": "Ni in place of Al", "series": ["Ni in place of Al at the asymmetric 35.4° boundary (1 -4 1)/(-11 -4 5) (Σ27) of NiAl (CsCl type)", "7.66 guests per nm² at the asymmetric 35.4° boundary (1 -4 1)/(-11 -4 5) (Σ27) of NiAl (CsCl type)"], "method_of_the_energies": "Plane-wave PAW DFT in our DFT code, at 0 K, without vibrations or spin–orbit coupling. The periodic cell has 278 atoms, and two boundaries about 16 Å apart, which an inversion makes alike. r²SCAN relaxed its atoms (to 0.015 eV/Å, on a coarser mesh, and without the program's test for saddles) and its third vector. The energies are single points on a mesh of 20 k-points in the whole zone, in a single layer along the normal, with a Gaussian smearing of 0.15 eV extrapolated to none, and with the search for lower electronic states on. Those in PBEsol and RPBE are on r²SCAN's structures, scaled evenly to each method's own bulk volume. The plane waves fade out smoothly around 480 eV in r²SCAN, 450 eV in PBEsol and 450 eV in RPBE. The segregation energy is the mean cost of moving a guest to the boundary from the perfect crystal, so a negative one favours the boundary. In the perfect crystal the guest is the same antisite, which needn't be the way in which the crystal takes up that excess. That cell is fixed, and has 144 sites and 84 k-points. Any of the host's formula units that are gained or lost count at the bulk's energy. The clean boundary has the same cutoffs and k-points.", "method_of_the_resistance": "Landauer transmission at zero bias between two semi-infinite perfect crystals, from plane-wave PAW DFT in our DFT code, in r²SCAN, PBEsol and LAK (the meta-GGA of Lebeda, Aschebrock and Kümmel), all on one structure. The junction's potential comes from a slab of 408 atoms, with about 15 Å or more of each crystal, k-points that span 38 Å or more, a Gaussian smearing of 0.1 eV and no search for lower electronic states. Each crystal's potential comes from a bulk run of its own. The plane waves fade out smoothly around 480 eV in r²SCAN, 360 eV in PBEsol and 570 eV in LAK. The conductance per area, G, is averaged over the electrons' energies at 300 K, with the atoms at rest, and is summed over 62 inequivalent k-points in r²SCAN, on a fixed mesh of 12×10. With G₁ and G₂ the perfect crystals' ballistic conductances, the specific resistance is 1/G − (1/G₁ + 1/G₂)/2, a formula that takes the arriving electrons' directions to be randomised. 1 fΩ m² is 10⁻¹⁵ Ω m². The junction is one boundary of the periodic cell, cut midway to the next on each side, and not relaxed again. The program's second, refined self-consistent run was left out.", "structure_found_by": "The clean boundary is the lowest that r²SCAN relaxed after a search on learned potentials. Each of its repeats was given 8 guests. 4 independent searches, and one more from their best, made 15,037 trials on the learned NEP89 and PET-MAD-XS, many with annealing, that varied the guests' places and the host's atoms. The learned PET-MAD ranked the best, and another learned potential annealed the lowest again. r²SCAN relaxed 16 candidates, and this is the lowest that ended soundly, as the relaxation's mesh ranked them. No larger repeat was tried, and the search kept the boundary to a layer about 10 Å thick. The host could rebuild, so the added resistance includes any change of the host's own form, and the segregation energy any gain that the clean boundary's search had missed. A guest here is one more Ni atom and one Al atom fewer, on no fixed site.", "tests": "For three lone O and C atoms at such boundaries in Ru and Cu, finer meshes at the boundary changed the segregation energy by at most 0.025 eV (2.5%). A finer sum over k-points, with 15 Å of each crystal in place of 11, changed the added resistance by at most 3% of itself. Thicker grains weren't tested with a guest. Without one, grains about 1.7 times as thick changed the resistance by 7% in MoSi2, by 4% in Cu and by under 2% in seven other conductors. On 15 ordered grain boundaries in 11 conductors, 25 Å of each crystal in the slab changed the resistance by at most 0.5%. As a second code, SIESTA with TBtrans repeated 21 of our smaller general boundaries and faults in PBEsol, on the same structures and by the same formula. Of those, 9 had guests, and all were drawn at random. Our DFT code's whole resistance differed from SIESTA's by a median 0.9%, and by at most 19%.", "lab_check": "We found no usable measurement of what a known amount of an impurity adds to a boundary's resistance. On elemental metals' clean boundaries this method missed its lab check, as in earlier studies, since real polycrystals resisted up to several times as much. These energies haven't been compared with measurements.", "geometry": {"chosen": "At random, from the boundaries with unlike planes on the two sides that fit a small periodic cell, are turned by over 15° and lie over 10° from a symmetric one, leaving out those near Σ3 to Σ11. It stands for a general boundary, but isn't a draw from a real film's.", "lower grain": {"plane": "(1 -4 1)", "along_x": "[-1 -1 -3]"}, "upper grain": {"plane": "(-11 -4 5)", "along_x": "[-1 -1 -3]"}, "disorientation_deg": 35.4, "that_smallest_equivalent_rotation's_axis_from_the_boundary's_normal_deg": 18, "sigma": 27, "largest_strain_of_either_grain_in_the_plane_percent": 0.0, "r²SCAN_lattice_constants_A": [2.864, 2.864, 2.864]}, "doubts": ["The added resistance includes any change of the host's own form, which wasn't told apart from the guests' effect.", "Some of these results are doubtful; see the notes after them."], "guests_per_nm2": 7.66, "Ni_atoms_beyond_the_formula's_per_nm2": 15.3, "segregation_energy_eV": {"r²SCAN": -0.39, "PBEsol": -0.37, "RPBE": -0.34}, "resistance": {"r²SCAN": {"specific_resistance_fOhm_m2": 0.941, "conductance_per_fOhm_m2": 0.5194, "perfect_crystal's_ballistic_conductance_per_fOhm_m2": {"lower grain": 1.0, "upper grain": 1.03}, "percent_of_channels_reflected": {"lower grain": 48.3, "upper grain": 49.5}, "percent_that_must_reflect_for_want_of_a_channel_at_the_same_wavevector_of_this_cell": {"lower grain": 4.0, "upper grain": 6.0}, "change_in_the_resistance_on_every_other_k_point_percent": 1.3}, "PBEsol": {"specific_resistance_fOhm_m2": 0.907, "conductance_per_fOhm_m2": 0.5298, "perfect_crystal's_ballistic_conductance_per_fOhm_m2": {"lower grain": 1.01, "upper grain": 1.03}, "percent_of_channels_reflected": {"lower grain": 47.4, "upper grain": 48.7}, "percent_that_must_reflect_for_want_of_a_channel_at_the_same_wavevector_of_this_cell": {"lower grain": 4.0, "upper grain": 6.0}, "change_in_the_resistance_on_every_other_k_point_percent": 1.5}, "LAK": {"specific_resistance_fOhm_m2": 1.0, "conductance_per_fOhm_m2": 0.5032, "perfect_crystal's_ballistic_conductance_per_fOhm_m2": {"lower grain": 1.0, "upper grain": 1.03}, "percent_of_channels_reflected": {"lower grain": 49.8, "upper grain": 51.1}, "percent_that_must_reflect_for_want_of_a_channel_at_the_same_wavevector_of_this_cell": {"lower grain": 3.0, "upper grain": 6.0}, "change_in_the_resistance_on_every_other_k_point_percent": 0.8}}, "its_range_across_methods_as_percent_of_their_mean": 10.0, "resistivity_that_one_such_boundary_across_a_line_every_10_nm_would_add_uOhm_cm": {"r²SCAN": 9.41, "PBEsol": 9.07, "LAK": 10.0}, "the_clean_boundary": {"r²SCAN_energy_J_m2": 1.37, "specific_resistance_fOhm_m2": {"r²SCAN": 0.696, "PBEsol": 0.668, "LAK": 0.742}}, "added_resistance": {"fOhm_m2": {"r²SCAN": 0.245, "PBEsol": 0.239, "LAK": 0.26}, "as_percent_of_the_clean": {"r²SCAN": 35.2, "PBEsol": 35.7, "LAK": 35.0}, "agreement": "Every method has the resistance rise.", "fOhm_m2_on_every_other_k_point": {"r²SCAN": 0.261, "PBEsol": 0.252, "LAK": 0.275}}, "the_boundary": {"about": "In r²SCAN, against the perfect crystal with as many atoms, so that the excess volume and the changes in pairs include the change of composition. An atom is disturbed if its dozen or so nearest neighbours lie, as a root mean square, over 0.25 Å from their places on either side, where one of the wrong element counts as missing. A guest's neighbours reach to 1.25 times its shortest bond to another element, allowing for the atoms' sizes.", "the_guest_in_the_bulk": {"sort": "in an atom's place", "neighbours_A": [["Ni", 2.5], ["Ni", 2.5], ["Ni", 2.5], ["Ni", 2.5], ["Ni", 2.5], ["Ni", 2.5], ["Ni", 2.5], ["Ni", 2.5], ["Al", 2.8], ["Al", 2.8], ["Al", 2.8], ["Al", 2.8], ["Al", 2.8], ["Al", 2.8]], "Voronoi_volume_A3": 11.7, "Bader_charge_e": -0.22}, "with_the_guests": {"repeat's_area_A2": 104.4, "excess_volume_A3_per_A2": 0.09, "disturbed_atoms_per_nm2": 74.7, "thickness_of_their_layer_A": 13.0, "change_in_pairs_within_2.67_A_per_nm2": {"Al–Al": 0.0, "Al–Ni": -68.0, "Ni–Ni": 67.1}, "shortest_distances_A": {"Al–Al": {"here": 2.73, "in_the_bulk": 2.86}, "Al–Ni": {"here": 2.28, "in_the_bulk": 2.48}, "Ni–Ni": {"here": 2.27, "in_the_bulk": 2.86}}, "roomiest_hole's_distance_to_its_atoms_A": {"here": 1.93, "in_the_bulk": 1.6}}, "clean": {"repeat's_area_A2": 104.4, "excess_volume_A3_per_A2": 0.37, "disturbed_atoms_per_nm2": 46.9, "thickness_of_their_layer_A": 7.2, "change_in_pairs_within_2.67_A_per_nm2": {"Al–Al": 3.8, "Al–Ni": -33.5, "Ni–Ni": 11.5}, "shortest_distances_A": {"Al–Al": {"here": 2.53, "in_the_bulk": 2.86}, "Al–Ni": {"here": 2.3, "in_the_bulk": 2.48}, "Ni–Ni": {"here": 2.3, "in_the_bulk": 2.86}}, "roomiest_hole's_distance_to_its_atoms_A": {"here": 2.04, "in_the_bulk": 1.6}}}, "structure": {"repeat_in_the_plane_A": [[9.498, 0.0, 0.0], [-4.3173, 10.99, 0.0]], "lower_crystal": {"fills_the_heights_below_A": -0.338, "vectors_A": [[1.7269, 3.6633, 0.0], [-7.7711, 3.6633, 0.0], [-2.5904, -1.0176, 0.675]], "atoms_A": [["Ni", 4.749, 4.477, 0.675], ["Al", 2.59, 5.495, 0.0]]}, "atoms_between_A": [["Al", 4.342, 9.146, -0.015], ["Ni", -0.404, 9.144, -0.013], ["Al", 2.59, 5.495, 0.0], ["Ni", -2.159, 5.495, 0.0], ["Ni", 5.585, 1.846, 0.013], ["Al", 0.839, 1.844, 0.015], ["Al", 1.751, 8.135, 0.653], ["Ni", -2.987, 8.121, 0.654], ["Ni", 4.73, 4.494, 0.672], ["Ni", 3.003, 0.838, 0.69], ["Al", -0.019, 4.468, 0.696], ["Al", 7.77, 0.802, 0.722], ["Ni", 3.904, 7.102, 1.324], ["Al", -0.829, 7.097, 1.337], ["Ni", -3.891, 10.792, 1.339], ["Ni", 2.147, 3.473, 1.351], ["Al", 6.881, 3.487, 1.354], ["Al", 0.85, 10.797, 1.356], ["Al", -1.709, 9.782, 1.989], ["Al", 6.058, 6.093, 2.006], ["Ni", 1.311, 6.079, 2.013], ["Ni", 3.022, 9.741, 2.031], ["Ni", -0.493, 2.479, 2.055], ["Al", 4.294, 2.464, 2.085], ["Ni", 6.412, 1.49, 2.598], ["Al", 5.217, 8.762, 2.628], ["Ni", 0.49, 8.746, 2.65], ["Al", 1.647, 1.442, 2.69], ["Al", 3.452, 5.071, 2.711], ["Ni", -1.304, 5.035, 2.743], ["Ni", -2.105, 7.68, 3.293], ["Al", 2.599, 7.678, 3.338], ["Al", 0.868, 4.094, 3.386], ["Ni", 5.627, 4.133, 3.389], ["Ni", 3.808, 0.466, 3.41], ["Ni", 8.527, 0.459, 3.412], ["Ni", -3.055, 10.45, 3.955], ["Ni", 4.76, 6.669, 4.006], ["Ni", 2.929, 3.05, 4.028], ["Al", 0.029, 6.678, 4.047], ["Al", 1.818, 10.577, 4.064], ["Al", 7.673, 2.842, 4.205], ["Ni", 3.957, 9.218, 4.545], ["Al", -0.826, 9.347, 4.554], ["Ni", 0.437, 2.123, 4.639], ["Ni", 5.139, 2.115, 4.665], ["Al", 6.93, 5.692, 4.751], ["Ni", 2.188, 5.682, 4.768], ["Al", 6.107, 8.326, 5.229], ["Ni", 1.324, 8.361, 5.283], ["Ni", -0.423, 4.585, 5.359], ["Al", 4.279, 4.534, 5.434], ["Al", 2.499, 1.326, 5.745], ["Al", 9.195, 0.198, 5.81], ["Ni", 4.568, 0.072, 5.901], ["Ni", -1.27, 7.358, 5.968], ["Al", 3.526, 7.316, 6.075], ["Ni", 6.403, 3.779, 6.109], ["Ni", 1.647, 3.569, 6.138], ["Ni", 2.709, 10.189, 6.282], ["Ni", -2.204, 10.075, 6.285], ["Al", 6.54, 1.488, 6.456], ["Al", 0.894, 6.42, 6.791], ["Ni", 5.925, 6.552, 6.873], ["Ni", -0.654, 2.531, 7.013], ["Ni", 4.209, 2.592, 7.068], ["Ni", 4.898, 9.092, 7.08], ["Al", -0.03, 9.069, 7.2], ["Ni", 2.899, 5.13, 7.259], ["Al", -1.618, 4.997, 7.375], ["Ni", 0.833, 0.268, 7.907], ["Ni", 5.655, 0.009, 8.095], ["Al", 2.62, 8.944, 8.198], ["Ni", 3.222, 0.477, 8.21], ["Al", 5.134, 4.702, 8.235], ["Ni", -2.261, 8.995, 8.276], ["Ni", 0.546, 4.657, 8.356], ["Al", 1.765, 2.518, 8.392], ["Ni", -0.928, 6.996, 8.404], ["Ni", 3.94, 6.983, 8.434], ["Al", 7.976, 0.524, 8.568], ["Ni", 6.41, 2.615, 8.592], ["Ni", 1.336, 7.3, 9.285], ["Al", 6.095, 7.269, 9.312], ["Ni", 4.887, 9.454, 9.394], ["Ni", -0.043, 9.479, 9.442], ["Al", -0.906, 3.103, 9.543], ["Ni", 3.832, 3.157, 9.56], ["Al", 2.576, 5.261, 9.578], ["Ni", 7.218, 5.151, 9.651], ["Al", 4.904, 1.02, 10.021], ["Ni", 0.334, 1.072, 10.092], ["Al", -2.388, 10.213, 10.222], ["Ni", 2.212, 10.044, 10.308], ["Al", -0.073, 5.736, 10.53], ["Al", 3.437, 7.86, 10.565], ["Ni", -1.422, 7.881, 10.617], ["Ni", 4.722, 5.684, 10.671], ["Ni", 1.227, 3.542, 10.726], ["Al", 5.937, 3.543, 10.826], ["Ni", 2.61, 1.49, 10.936], ["Ni", 7.276, 1.509, 10.96], ["Al", 4.313, 10.456, 11.451], ["Al", 0.836, 8.341, 11.524], ["Ni", -0.421, 10.456, 11.63], ["Ni", 5.628, 8.349, 11.646], ["Ni", 2.1, 6.186, 11.784], ["Al", 6.855, 6.189, 11.817], ["Al", 3.375, 3.982, 11.883], ["Ni", -1.35, 4.058, 11.904], ["Al", -0.041, 2.001, 12.208], ["Ni", 4.712, 1.952, 12.273], ["Ni", -3.012, 10.941, 12.512], ["Al", 1.754, 10.915, 12.529], ["Ni", 3.01, 8.819, 12.752], ["Al", -1.746, 8.809, 12.787], ["Ni", -0.452, 6.667, 12.867], ["Al", 4.277, 6.672, 12.909], ["Al", 0.801, 4.535, 13.03], ["Ni", 5.515, 4.531, 13.061], ["Ni", 2.117, 2.436, 13.26], ["Al", 6.87, 2.459, 13.294], ["Ni", 8.204, 0.406, 13.676], ["Al", 3.421, 0.406, 13.697], ["Ni", 0.447, 9.284, 13.87], ["Al", 5.174, 9.298, 13.878], ["Al", 1.694, 7.154, 14.02], ["Ni", 6.422, 7.163, 14.047], ["Ni", 2.949, 5.006, 14.159], ["Al", -1.786, 5.029, 14.181], ["Ni", -0.493, 2.936, 14.427], ["Al", 4.261, 2.933, 14.47], ["Ni", 5.623, 0.871, 14.761], ["Al", 0.852, 0.862, 14.765], ["Al", 2.595, 9.758, 15.013], ["Ni", -2.165, 9.749, 15.031], ["Al", -0.881, 7.621, 15.147], ["Ni", 3.855, 7.631, 15.177], ["Ni", 0.371, 5.489, 15.28], ["Al", 5.113, 5.5, 15.333], ["Ni", 6.435, 3.416, 15.535], ["Al", 1.681, 3.391, 15.543]], "upper_crystal": {"fills_the_heights_above_A": 15.727, "vectors_A": [[-9.498, 0.0, 0.0], [4.3173, -10.99, 0.0], [-3.4538, -2.103, 0.225]], "atoms_A": [["Ni", 3.859, 3.895, 16.74], ["Al", 1.7, 3.42, 15.615]]}}, "notes_on_the_results": {"doubts": ["The disturbed atoms spread over 13 Å, which leaves on average only 3 Å of undisturbed crystal between one boundary and the next, so thicker grains may give other values."]}, "run_times": ["search for the boundary's low forms, on the learned potentials NEP89, PET-MAD-XS and PET-MAD, 5 runs: 6,695 to 6,739 s each on 32 vCPUs (AMD EPYC, Intel Xeon).", "anneals by molecular dynamics, and relaxations with a learned potential, and not DFT (278 atoms): 366 s on one shared H100.", "r²SCAN relaxation of a form of the boundary, in our DFT code, 16 runs (278 atoms): 13 to 24 s each on one H100.", "r²SCAN relaxation of the guest in the perfect crystal, in our DFT code (144 atoms): 11 s on one H200.", "r²SCAN single point of the perfect supercell, in our DFT code, 2 runs (144 atoms): 7 to 46 s each on one H200.", "r²SCAN single point of the guest in the perfect crystal, in our DFT code (144 atoms): 65 s on one H200.", "PBEsol relaxation of the bulk, in our DFT code (2 atoms): 6 s on 16 vCPUs (AMD EPYC).", "PBEsol single point of the guest in the perfect crystal, in our DFT code (144 atoms): 34 s on one H200.", "PBEsol single point of the perfect supercell, in our DFT code (144 atoms): 32 s on one H200.", "RPBE relaxation of the bulk, in our DFT code (2 atoms): 6 s on 16 vCPUs (AMD EPYC).", "RPBE single point of the guest in the perfect crystal, in our DFT code (144 atoms): 36 s on one H200.", "RPBE single point of the perfect supercell, in our DFT code (144 atoms): 28 s on one H100.", "r²SCAN single point of the bicrystal with its guests, in our DFT code (278 atoms): 81 s on one H100.", "r²SCAN single points of the grains' perfect crystals, in our DFT code (2 atoms): 16 s on one H200.", "PBEsol single point of the bicrystal with its guests, in our DFT code (278 atoms): 34 s on one H100.", "PBEsol single points of the grains' perfect crystals, in our DFT code (2 atoms): 19 s on one H200.", "RPBE single point of the bicrystal with its guests, in our DFT code (278 atoms): 39 s on one H100.", "RPBE single points of the grains' perfect crystals, in our DFT code (2 atoms): 12 s on one H200.", "r²SCAN single point of the bicrystal, in our DFT code (278 atoms): 67 s on one H200.", "PBEsol single point of the bicrystal, in our DFT code (278 atoms): 30 s on one H200.", "RPBE single point of the bicrystal, in our DFT code (278 atoms): 32 s on one H200.", "r²SCAN transmission in our DFT code, 2 runs (408 atoms): 243 to 286 s each on one H100.", "PBEsol transmission in our DFT code, 2 runs (408 atoms): 174 to 188 s each on one H100.", "LAK transmission in our DFT code, 2 runs (408 atoms): 323 to 327 s each on one H100."]}